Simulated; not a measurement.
{"formula": "VS3O9", "space_group": "Cc", "property": "electric field gradients and quadrupole couplings", "method": {"name": "r²SCAN+U (U = 1 eV on V)", "program": "dft", "known_error": "In our tests on 74 crystals, none a known magnet or with a U, 83 quadrupole couplings lay typically 10% from the measured ones, but small ones can be far off, and in four salts with nearly degenerate d orbitals Fe's Mössbauer splittings were mostly 1.6 to 3 times too large."}, "notes": ["The gradients are for atoms at rest. Vzz is the tensor's principal value of largest size. A coupling is the size of eQVzz/h, for the isotope's tabulated quadrupole moment Q (Stone, IAEA, INDC(NDS)-0833, 2021). A site's number counts its element's sites in the structure's order.", "The gradients are those of the magnetic state, whose order, uneven filling of the orbitals or slight distortion can give a site a gradient or an asymmetry that the structure's symmetry forbids. Where it makes a site's atoms differ, the largest is given. An NQR line leaves out the hyperfine field of that order, which would split it.", "The remaining notes are on the crystal's structure and ground state.", "In our tests on oxides, the gap in r²SCAN with a U missed measured ones by 0.5 eV on average, and was about as often too wide as too narrow.", "r²SCAN+U can choose the wrong magnetic order, or give one to a crystal that really has none."], "values": {"sites": {"V": {"Vzz_1e21_V_per_m2": 2.46, "asymmetry": 0.62, "Vzz_axis": "at 74° to its shortest bond (to O)", "isotope": "51V", "quadrupole_coupling_size_MHz": 3.1, "highest_NQR_line_MHz": 0.637}, "S1": {"Vzz_1e21_V_per_m2": -10.3, "asymmetry": 0.71, "isotope": "33S", "quadrupole_coupling_size_MHz": 17.3, "highest_NQR_line_MHz": 9.35}, "S2": {"Vzz_1e21_V_per_m2": 7.08, "asymmetry": 0.47, "isotope": "33S", "quadrupole_coupling_size_MHz": 11.9, "highest_NQR_line_MHz": 6.16}, "S3": {"Vzz_1e21_V_per_m2": 7.71, "asymmetry": 0.56, "isotope": "33S", "quadrupole_coupling_size_MHz": 12.9, "highest_NQR_line_MHz": 6.8}, "O1": {"Vzz_1e21_V_per_m2": -10.7, "asymmetry": 0.65, "isotope": "17O", "quadrupole_coupling_size_MHz": 6.65, "highest_NQR_line_MHz": 1.86}, "O2": {"Vzz_1e21_V_per_m2": -11.4, "asymmetry": 0.51, "isotope": "17O", "quadrupole_coupling_size_MHz": 7.05, "highest_NQR_line_MHz": 2.02}, "O3": {"Vzz_1e21_V_per_m2": 14.1, "asymmetry": 0.27, "isotope": "17O", "quadrupole_coupling_size_MHz": 8.74, "highest_NQR_line_MHz": 2.58}, "O4": {"Vzz_1e21_V_per_m2": 11.9, "asymmetry": 0.07, "isotope": "17O", "quadrupole_coupling_size_MHz": 7.36, "highest_NQR_line_MHz": 2.21}, "O5": {"Vzz_1e21_V_per_m2": 11.9, "asymmetry": 0.19, "isotope": "17O", "quadrupole_coupling_size_MHz": 7.36, "highest_NQR_line_MHz": 2.19}, "O6": {"Vzz_1e21_V_per_m2": 13.7, "asymmetry": 0.2, "isotope": "17O", "quadrupole_coupling_size_MHz": 8.48, "highest_NQR_line_MHz": 2.52}, "O7": {"Vzz_1e21_V_per_m2": 17.5, "asymmetry": 0.75, "isotope": "17O", "quadrupole_coupling_size_MHz": 10.9, "highest_NQR_line_MHz": 2.99}, "O8": {"Vzz_1e21_V_per_m2": 14.0, "asymmetry": 0.35, "isotope": "17O", "quadrupole_coupling_size_MHz": 8.65, "highest_NQR_line_MHz": 2.54}, "O9": {"Vzz_1e21_V_per_m2": 14.1, "asymmetry": 0.28, "isotope": "17O", "quadrupole_coupling_size_MHz": 8.71, "highest_NQR_line_MHz": 2.57}}}, "structure": {"cell": {"a": 13.334, "b": 6.692, "c": 9.607, "beta": 123.07}, "sites": [["V", "4a", 0, 0.2041, 0], ["S", "4a", 0.0455, 0.3383, 0.69], ["S", "4a", 0.2701, 0.0141, 0.7723], ["S", "4a", 0.3598, 0.3688, 0.7019], ["O", "4a", 0.0391, 0.3175, 0.8369], ["O", "4a", 0.0508, 0.4529, 0.1471], ["O", "4a", 0.1562, 0.0227, 0.1167], ["O", "4a", 0.2646, 0.1447, 0.8861], ["O", "4a", 0.2402, 0.4299, 0.5831], ["O", "4a", 0.3333, 0.1731, 0.3425], ["O", "4a", 0.3556, 0.123, 0.7208], ["O", "4a", 0.4132, 0.4431, 0.8709], ["O", "4a", 0.4462, 0.388, 0.6548]], "relaxed_in": "r²SCAN+U (U = 1 eV on V)", "starting_structure": "a calculated one from the Alexandria database"}, "ground_state": {"method": "r²SCAN+U", "program": "dft", "energy_above_hull_meV_per_atom": 89, "magnetic_order": "antiferromagnetic"}, "notes_on_the_results": {"notes": ["By Löwdin's projections, V's d orbitals hold 3.34 electrons, and dxy + dx²−y² − (dxz + dyz)/2 − dz² is +0.11, with z along the axis of Vzz. These counts move charge from anions to cations, so they compare only between sites with like neighbours, and to about 0.03 electron. A positive imbalance makes Vzz more positive, but uneven p orbitals, which aren't counted, often outweigh it."]}, "run_times": {"this_property": ["r²SCAN+U single point with electric field gradients (52 atoms, 60 k-points, spin-polarised): 2.2 min on 16 vCPUs (AMD EPYC).", "r²SCAN+U single point (52 atoms, 60 k-points, spin-polarised): 2.8 min on 16 vCPUs (AMD EPYC).", "Together these used 81 vCPU-minutes."]}}